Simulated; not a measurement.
{"material": "amorphous SiO₂/largely crystalline HfO₂ with an oxide layer of 75% Al and 25% Lu", "family": "dipole layers between amorphous silica and largely crystalline hafnia", "design": {"dopant": "Al", "codopant": "Lu", "share": 25}, "added_cations_1e14_per_cm2": {"Al": 5.44, "Lu": 1.81}, "method": "Learned potentials made this structure. NEP89 quenched the two films, and PET-MAD relaxed them, and then, with every mass set to 25 u, melted the middle of the stack at 5000 K, held it at 3200 K for 4.5 ps, cooled it to 1400 K in 9 ps and then to 100 K, and relaxed it. r²SCAN at 500 eV (PAW, Γ point, dipole correction) then relaxed it for up to 12 steps, towards 0.12 eV/Å. Atoms tagged 0 stayed where the potentials put them, and those tagged 2 moved as one body. The undoped stacks' and crystalline oxides' values were calculated beforehand in the DFT code, with the same PAW files. A threshold shift is the vacuum step of a blank, which is the same stack with a layer of HfO₂, less this stack's.", "check_against_measurements": "This method missed its check: for six elements, differences between mean shifts were 0.32 V off, where 0.25 was allowed and predicting no change gives 0.44. That supports a large change's direction, and not its size. The other quantities are unchecked. Measured with Al alone, in other stacks: +40 mV for each 10¹⁴/cm² (Suarez-Segovia et al., IEEE Electron Device Letters), and +0.12 V for 0.56 nm of its oxide (Zheng et al., IEEE Transactions on Electron Devices, 2022). No measured shift was compared for Lu.", "limits": "There is no silicon channel, gate metal or fixed charge, and the layer was put at the interface by hand. The potentials have no explicit long-range electrostatics. PET-MAD's energies favour large dipoles more than r²SCAN's do, so it probably exaggerates differences between layers. The slab's free faces can set its gap. The melt's height is fixed by an assumed volume for each oxide, which the added thickness mostly repeats.", "note": "This is one small glass. Its step scatters from glass to glass by 0.6 to 1.2 V, depending on the layer, so only the mean of many is a prediction. A state's shares are as the DFT code divides it among the atoms, and another division would give other shares.", "zero_of_the_shifts": "The blank only adds HfO₂ to HfO₂, which should shift nothing, yet its vacuum step lies 0.26 ± 0.05 V from that of the stack with no layer, for an unknown cause. So the zero of these shifts is unsure by about that much, and those from the blank were mostly more negative than the measured ones. This layer's mean shift is negative from the blank and positive from the stack with no layer, so the calculation doesn't show which way it moves a threshold.", "threshold_shift_of_all_cells_V": {"mean": -0.041, "standard_error": 0.077, "cells": 127, "mean_from_the_stack_with_no_layer": 0.223}, "r2SCAN": {"vacuum_step_hafnia_less_silica_eV": -1.522, "slab_gap_eV": 4.064, "highest_filled_state_shares": {"O": 0.95, "Si": 0.0, "Hf": 0.02, "Al": 0.03, "Lu": 0.0}, "lowest_empty_state_shares": {"O": 0.39, "Si": 0.0, "Hf": 0.61, "Al": 0.0, "Lu": 0.0}, "threshold_shift_V": -0.318, "largest_force_left_eV_per_angstrom": 0.107, "dopants": {"Al": {"effective_coordination_number": 4.21, "oxygen_bond_angstrom": 1.8, "share_of_its_oxygens_on_Si": 0.38, "share_of_its_oxygens_on_Hf": 0.57}, "Lu": {"effective_coordination_number": 4.01, "oxygen_bond_angstrom": 2.155, "share_of_its_oxygens_on_Si": 0.89, "share_of_its_oxygens_on_Hf": 0.22}}, "Si_O_Si_bridges": 40, "oxygens_on_one_Si": 16, "O_O_bonds": 0}, "structure_from_the_learned_potentials": {"cell_angstrom": [10.5, 10.5, 29.0], "elements": "O Si O Si O O Si Si O Si O Si O O O O Si O O O O Si Si O O O Si O O O O O Si O O O O Si O O O O Si O O Si Si Si O O O Si O O Si O O O O O O Si Si O O O O O Si Si Si Si O Hf O O Hf O O O Hf Hf O O O Hf O Hf O Hf O O Hf O O O O Hf O O O O O Hf Hf O O Hf Hf O O Hf Hf O Hf O O Hf O O O O O O O O Hf O Hf O Hf O O O O O O Hf O O O Hf Hf Hf Al Al O O O O Lu O O O Al Al Lu Al O Al O O O O", "tags": "00111000011111000101011110011001010101110110101111110011011000000000001111222222211212111121222212111111212122222222212111122221112212121111211111111111111111111111", "positions_angstrom": [[10.264, 2.8, 5.678], [2.263, 7.018, 7.222], [5.416, 5.606, 12.767], [6.512, 9.759, 12.614], [1.47, 8.145, 10.836], [3.798, 2.827, 8.467], [10.419, 5.594, 7.718], [8.931, 3.667, 6.187], [3.517, 6.931, 6.219], [6.229, 7.228, 16.56], [5.508, 1.738, 10.139], [4.186, 2.684, 10.066], [0.136, 3.722, 12.188], [3.938, 10.147, 10.482], [2.628, 7.058, 8.803], [5.298, 7.05, 8.043], [6.586, 6.3, 8.636], [3.386, 7.625, 14.399], [7.691, 7.498, 8.7], [9.073, 6.738, 10.998], [1.378, 5.684, 7.039], [9.44, 0.017, 13.37], [2.842, 0.412, 11.466], [9.129, 2.661, 10.24], [10.488, 9.319, 13.164], [4.754, 1.205, 6.526], [3.985, 2.627, 6.863], [6.539, 9.889, 10.985], [3.356, 0.792, 17.721], [5.816, 10.239, 8.497], [1.142, 0.468, 6.308], [7.449, 7.839, 19.504], [9.658, 3.0, 8.748], [1.269, 0.198, 11.059], [2.437, 2.69, 6.315], [4.296, 0.066, 15.243], [10.167, 6.987, 8.494], [1.336, 4.735, 12.546], [4.434, 4.148, 10.691], [5.69, 8.482, 13.088], [7.506, 3.908, 5.401], [1.562, 5.686, 11.166], [5.453, 0.106, 10.041], [3.308, 9.922, 7.618], [9.514, 1.28, 12.356], [5.055, 7.336, 6.456], [0.688, 9.508, 10.18], [9.07, 7.53, 9.608], [6.279, 5.844, 10.164], [8.04, 3.474, 12.732], [9.636, 9.026, 10.128], [5.04, 5.565, 11.167], [1.452, 8.335, 6.714], [1.031, 9.946, 8.715], [2.431, 6.856, 10.396], [3.086, 1.989, 11.054], [5.306, 8.948, 6.232], [3.914, 6.751, 11.016], [0.859, 5.915, 13.639], [5.923, 6.235, 5.59], [10.247, 4.506, 8.9], [1.723, 9.815, 7.293], [6.281, 4.722, 6.162], [6.855, 5.044, 7.651], [4.933, 3.802, 6.234], [8.547, 2.899, 7.57], [9.44, 5.187, 6.497], [0.447, 2.175, 8.163], [0.943, 2.064, 6.594], [4.836, 10.209, 7.191], [5.406, 1.061, 14.64], [9.279, 2.823, 11.896], [2.176, 8.744, 18.479], [0.575, 9.195, 17.327], [0.634, 6.416, 23.536], [0.629, 8.858, 23.598], [9.384, 2.47, 23.175], [2.38, 6.465, 21.577], [4.13, 6.415, 23.534], [2.381, 1.218, 21.593], [2.38, 7.711, 23.166], [1.855, 6.149, 15.613], [0.891, 4.622, 16.382], [9.38, 9.19, 21.784], [7.496, 8.14, 16.916], [5.883, 2.47, 23.175], [4.242, 0.325, 19.96], [3.871, 4.422, 17.736], [2.69, 6.175, 17.662], [2.522, 6.948, 19.45], [5.878, 6.469, 21.577], [2.338, 2.258, 15.318], [0.633, 5.053, 22.059], [2.381, 3.936, 21.778], [7.632, 8.858, 23.599], [0.631, 3.615, 23.594], [5.034, 2.693, 14.433], [9.381, 7.714, 23.168], [7.378, 2.233, 19.292], [4.08, 5.399, 19.766], [9.302, 2.688, 17.783], [3.633, 4.754, 15.71], [2.434, 3.275, 18.443], [9.18, 6.627, 19.46], [4.131, 10.304, 22.075], [4.321, 7.998, 19.62], [9.384, 6.466, 21.58], [0.374, 4.08, 18.189], [7.632, 10.306, 22.078], [5.883, 3.94, 21.78], [7.632, 1.173, 23.552], [2.382, 2.468, 23.176], [0.631, 10.305, 22.076], [9.385, 3.936, 21.776], [7.634, 5.052, 22.057], [0.634, 1.171, 23.552], [4.129, 8.856, 23.596], [9.402, 1.25, 19.4], [4.132, 1.17, 23.551], [7.609, 3.49, 16.034], [5.478, 3.389, 17.989], [0.678, 5.661, 19.711], [6.709, 0.977, 15.59], [5.882, 9.194, 21.788], [7.635, 3.615, 23.59], [5.882, 1.222, 21.593], [5.88, 7.712, 23.166], [0.682, 7.573, 16.187], [8.454, 1.496, 16.228], [6.12, 10.23, 18.29], [4.131, 5.052, 22.059], [2.38, 9.191, 21.785], [0.583, 0.073, 19.984], [9.382, 1.217, 21.594], [9.878, 8.238, 18.639], [7.629, 6.418, 23.53], [7.773, 10.412, 20.027], [2.112, 1.358, 19.346], [8.872, 0.025, 17.669], [0.917, 0.838, 17.596], [4.13, 3.613, 23.592], [7.406, 3.913, 18.09], [4.248, 9.542, 18.15], [5.849, 6.653, 19.559], [3.115, 9.452, 14.449], [7.696, 9.266, 18.349], [4.894, 8.1, 16.891], [6.117, 5.912, 17.643], [9.143, 5.229, 18.062], [7.443, 5.222, 19.928], [6.703, 4.158, 14.178], [5.814, 0.633, 13.131], [9.552, 0.705, 14.855], [8.017, 9.729, 13.183], [5.019, 7.085, 13.827], [2.246, 0.938, 16.338], [10.451, 7.436, 12.394], [3.347, 3.385, 14.585], [2.669, 4.12, 13.15], [6.163, 0.904, 19.708], [6.153, 6.477, 15.096], [2.973, 10.327, 12.936], [1.898, 9.817, 15.719], [0.428, 2.621, 19.714]]}, "structure_after_r2SCAN": {"cell_angstrom": [10.5, 10.5, 29.0], "elements": "O Si O Si O O Si Si O Si O Si O O O O Si O O O O Si Si O O O Si O O O O O Si O O O O Si O O O O Si O O Si Si Si O O O Si O O Si O O O O O O Si Si O O O O O Si Si Si Si O Hf O O Hf O O O Hf Hf O O O Hf O Hf O Hf O O Hf O O O O Hf O O O O O Hf Hf O O Hf Hf O O Hf Hf O Hf O O Hf O O O O O O O O Hf O Hf O Hf O O O O O O Hf O O O Hf Hf Hf Al Al O O O O Lu O O O Al Al Lu Al O Al O O O O", "tags": "00111000011111000101011110011001010101110110101111110011011000000000001111222222211212111121222212111111212122222222212111122221112212121111211111111111111111111111", "positions_angstrom": [[10.264, 2.8, 5.678], [2.263, 7.018, 7.222], [5.421, 5.588, 12.686], [6.646, 9.731, 12.503], [1.473, 8.113, 10.849], [3.798, 2.827, 8.467], [10.419, 5.594, 7.718], [8.931, 3.667, 6.187], [3.517, 6.931, 6.219], [6.408, 7.313, 16.285], [5.553, 1.76, 10.14], [4.22, 2.686, 10.038], [0.193, 3.661, 12.113], [4.005, 10.156, 10.455], [2.628, 7.058, 8.803], [5.298, 7.05, 8.043], [6.586, 6.3, 8.636], [3.476, 7.639, 14.243], [7.691, 7.498, 8.7], [9.025, 6.703, 10.96], [1.378, 5.684, 7.039], [9.549, 0.0, 13.253], [2.903, 0.429, 11.411], [9.092, 2.652, 10.206], [10.644, 9.358, 13.047], [4.754, 1.205, 6.526], [3.985, 2.627, 6.863], [6.66, 9.896, 10.887], [3.419, 0.985, 17.379], [5.816, 10.239, 8.497], [1.142, 0.468, 6.308], [7.56, 7.976, 19.177], [9.658, 3.0, 8.748], [1.336, 0.185, 11.03], [2.437, 2.69, 6.315], [4.528, -0.01, 15.16], [10.167, 6.987, 8.494], [1.37, 4.727, 12.377], [4.439, 4.165, 10.612], [5.782, 8.474, 12.943], [7.506, 3.908, 5.401], [1.56, 5.596, 10.968], [5.513, 0.129, 10.026], [3.308, 9.922, 7.618], [9.512, 1.251, 12.242], [5.055, 7.336, 6.456], [0.722, 9.485, 10.188], [9.069, 7.527, 9.592], [6.287, 5.859, 10.158], [8.106, 3.481, 12.67], [9.664, 8.998, 10.158], [5.018, 5.568, 11.106], [1.452, 8.335, 6.714], [1.031, 9.946, 8.715], [2.42, 6.839, 10.371], [3.116, 2.003, 11.014], [5.306, 8.948, 6.232], [3.895, 6.756, 11.019], [0.907, 5.926, 13.45], [5.923, 6.235, 5.59], [10.247, 4.506, 8.9], [1.723, 9.815, 7.293], [6.281, 4.722, 6.162], [6.855, 5.044, 7.651], [4.933, 3.802, 6.234], [8.547, 2.899, 7.57], [9.44, 5.187, 6.497], [0.447, 2.175, 8.163], [0.943, 2.064, 6.594], [4.836, 10.209, 7.191], [5.544, 1.069, 14.503], [9.316, 2.807, 11.83], [2.266, 8.902, 18.149], [0.632, 9.324, 17.021], [0.736, 6.554, 23.188], [0.731, 8.996, 23.249], [9.486, 2.608, 22.826], [2.482, 6.604, 21.229], [4.232, 6.553, 23.186], [2.483, 1.356, 21.245], [2.482, 7.85, 22.818], [1.961, 6.256, 15.36], [1.024, 4.706, 16.115], [9.482, 9.328, 21.436], [7.666, 8.249, 16.604], [5.985, 2.608, 22.827], [4.341, 0.47, 19.59], [3.99, 4.55, 17.48], [2.818, 6.33, 17.342], [2.626, 7.131, 19.114], [5.98, 6.608, 21.228], [2.342, 2.284, 14.92], [0.735, 5.191, 21.711], [2.483, 4.074, 21.43], [7.734, 8.996, 23.251], [0.733, 3.753, 23.245], [5.092, 2.668, 14.266], [9.483, 7.852, 22.819], [7.485, 2.338, 18.979], [4.191, 5.562, 19.442], [9.422, 2.817, 17.516], [3.768, 4.79, 15.448], [2.548, 3.407, 18.156], [9.28, 6.738, 19.129], [4.233, 10.443, 21.727], [4.422, 8.174, 19.231], [9.486, 6.604, 21.232], [0.483, 4.199, 17.913], [7.734, 10.444, 21.729], [5.985, 4.079, 21.432], [7.734, 1.311, 23.204], [2.484, 2.606, 22.827], [0.733, 10.443, 21.728], [9.487, 4.074, 21.428], [7.736, 5.19, 21.708], [0.736, 1.309, 23.204], [4.231, 8.994, 23.247], [9.529, 1.367, 19.095], [4.234, 1.308, 23.202], [7.707, 3.592, 15.814], [5.574, 3.501, 17.734], [0.785, 5.785, 19.387], [6.875, 1.066, 15.407], [5.984, 9.332, 21.44], [7.737, 3.753, 23.242], [5.984, 1.36, 21.245], [5.982, 7.85, 22.818], [0.762, 7.683, 15.874], [8.614, 1.627, 15.987], [6.208, 10.344, 17.945], [4.233, 5.19, 21.71], [2.482, 9.329, 21.436], [0.687, 0.184, 19.648], [9.484, 1.355, 21.246], [10.025, 8.337, 18.361], [7.731, 6.556, 23.182], [7.86, 10.527, 19.685], [2.228, 1.489, 19.033], [8.988, 0.124, 17.386], [0.952, 0.991, 17.297], [4.232, 3.751, 23.243], [7.509, 4.037, 17.833], [4.336, 9.709, 17.696], [5.934, 6.841, 19.233], [3.277, 9.464, 14.319], [7.783, 9.399, 18.037], [5.058, 8.159, 16.586], [6.275, 6.015, 17.368], [9.254, 5.347, 17.738], [7.547, 5.363, 19.605], [6.729, 4.213, 14.034], [5.969, 0.615, 13.012], [9.726, 0.689, 14.719], [8.155, 9.629, 13.088], [5.098, 7.089, 13.675], [2.244, 1.076, 16.053], [10.337, 7.454, 12.385], [3.425, 3.425, 14.342], [2.757, 4.2, 12.934], [6.246, 1.025, 19.36], [6.33, 6.516, 14.855], [3.11, 10.402, 12.885], [2.062, 9.899, 15.53], [0.553, 2.745, 19.433]]}, "run_times": ["melt and quench of 2 cells with the learned potential PET-MAD, 64 runs (164 atoms): 2,126 to 6,002 s each on 4 vCPUs (AMD EPYC, Intel Xeon).", "r²SCAN relaxation, 128 runs (164 atoms): 113 to 1,000 s each on 16 vCPUs (AMD EPYC, Intel Xeon).", "HSE06 single point, 4 runs (164 atoms): 379 to 558 s each on 16 vCPUs (AMD EPYC)."]}